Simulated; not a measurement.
{"formula": "La2ScIn", "space_group": "P2_1/m", "property": "electric field gradients and quadrupole couplings", "method": {"name": "r²SCAN", "program": "dft", "known_error": "In our tests on 74 crystals, none a known magnet or with a U, 83 quadrupole couplings lay typically 10% from the measured ones, but small ones can be far off, and in four salts with nearly degenerate d orbitals Fe's Mössbauer splittings were mostly 1.6 to 3 times too large."}, "notes": ["The gradients are for atoms at rest. Vzz is the tensor's principal value of largest size. A coupling is the size of eQVzz/h, for the isotope's tabulated quadrupole moment Q (Stone, IAEA, INDC(NDS)-0833, 2021). A site's number counts its element's sites in the structure's order.", "Spin–orbit coupling is left out, which can move the gradients at and beside In. In our tests it moved some heavy elements' by next to nothing, and Bi's in Bi₂Se₃ by over half.", "The gradients are those of the magnetic state, whose order, uneven filling of the orbitals or slight distortion can give a site a gradient or an asymmetry that the structure's symmetry forbids. Where it makes a site's atoms differ, the largest is given. An NQR line leaves out the hyperfine field of that order, which would split it."], "caution": "Some of these results are doubtful; see the notes after them.", "structure": {"cell": {"a": 6.92, "b": 5.245, "c": 7.025, "beta": 104.76}, "sites": [["La", "2e", 0.1669, 0.25, 0.4075], ["La", "2e", 0.1757, 0.25, 0.9238], ["Sc", "2e", 0.6041, 0.25, 0.7769], ["In", "2e", 0.6285, 0.25, 0.2868]], "relaxed_in": "r²SCAN", "starting_structure": "a calculated one from the Alexandria database"}, "values": {"sites": {"La1": {"Vzz_1e21_V_per_m2": 11.7, "asymmetry": 0.4, "isotope": "139La", "quadrupole_coupling_size_MHz": 58.3, "highest_NQR_line_MHz": 12.3}, "La2": {"Vzz_1e21_V_per_m2": 11.6, "asymmetry": 0.28, "isotope": "139La", "quadrupole_coupling_size_MHz": 57.7, "highest_NQR_line_MHz": 12.3}, "Sc": {"Vzz_1e21_V_per_m2": 2.89, "asymmetry": 0.43, "isotope": "45Sc", "quadrupole_coupling_size_MHz": 15.4, "highest_NQR_line_MHz": 3.24}, "In": {"Vzz_1e21_V_per_m2": -4.64, "asymmetry": 0.49, "Vzz_axis": "along b", "isotope": "115In", "quadrupole_coupling_size_MHz": 86.6, "highest_NQR_line_MHz": 14.1}}}, "ground_state": {"method": "r²SCAN", "program": "dft", "energy_above_hull_meV_per_atom": 82, "magnetic_order": "antiferromagnetic"}, "notes_on_the_results": {"notes": ["By Löwdin's projections, In's p orbital along the axis of Vzz holds 0.85 electrons, and the two across it 0.85 each on average. These counts move charge from anions to cations, so they compare only between sites with like neighbours, and to about 0.03 electron. In our tests an imbalance of under 0.2 electron followed the gradient poorly.", "At La1, La2 and Sc, a coarser mesh of k-points may change the gradient by up to a quarter, or by 0.04 × 10²¹ V/m² where it is small.", "The remaining notes are on the crystal's structure and ground state.", "DFT often gives a metal weak moments that the real one lacks, so this one's may not be real."]}, "run_times": {"this_property": ["r²SCAN single point with electric field gradients, 2 runs (16 atoms, spin-polarised): 91 s (180 k-points) and 3.5 min (378 k-points) on 16 vCPUs (Intel Xeon).", "r²SCAN single point (16 atoms, 180 k-points, spin-polarised): 1.7 min on 16 vCPUs (Intel Xeon).", "Together these used 1.8 vCPU-hours."]}}